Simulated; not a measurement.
{"material": "amorphous Al₀.₈Y₀.₂O₁.₂₉N₀.₁₄ on AlGaAs₂", "family": "amorphous insulators on silicon, germanium and other cubic channels", "design": {"channel": "AlGaAs2", "host": "Al", "guest": "Y", "share": 0.2, "nitrogen": 0.1}, "what": "one periodic stack of amorphous Al₀.₈Y₀.₂O₁.₂₉N₀.₁₄ and AlGaAs₂(001), with two interfaces", "formula": "Al72Ga24Y12As40N10O87", "method": "A stack is periodic, with two abrupt interfaces on AlGaAs₂(001), and has no native oxide, interlayer, hydrogen or fixed charge. Both of the channel's faces end in Al and Ga. The insulator has just enough extra anions to take the electrons of the faces' cut bonds. The channel is an unstrained, ordered cell of eight atoms, and not a random alloy. The insulator was melted and quenched between the faces by the learned potential PET-MAD, with every mass set to 25 u, under restraints that keep the channel whole, its back bonds free of anions, the anions apart and the film unpolarised. Then r²SCAN relaxed it for up to about eight steps at one k-point, with the channel's inner planes held, and lined up the two sides by the potentials at their atoms. The insulator's edges are medians over 6 cells of the glass alone, which PET-MAD quenched and r²SCAN relaxed. They are from PBE0 with 1/ε∞ of exact exchange, in one snapshot of PET-MAD's zero-point and 300 K vibrations. The channel's edges are HSE06's at r²SCAN's lattice, with the valence edge raised as spin–orbit coupling raises r²SCAN's. The code is our DFT code, but for the channel's lattice and spin–orbit shift and the glass's ε∞, which are VASP's.", "check_against_measurements": {"summary": "This method failed its check, against internal photoemission from one group on 12 channels and photoemission from seven groups on silicon. Between channels, a change in the insulator's conduction edge over the channel's valence edge was 0.68 eV off (root mean square), where 0.5 was allowed and predicting no change gives 0.70. A change of insulator was 0.69 eV off for electrons, against 0.64, and 0.87 for holes, against 0.92. Without silica, both were about twice as far off as predicting no change. Against internal photoemission, the conduction edges of insulators other than silica lay 0.5 eV too low on silicon, on average, and 0.5 eV too high on germanium. Barriers for holes were 0.7 eV too high on average, and Al₂O₃'s and HfO₂'s on silicon 0.9 to 2.3 eV too high. Nine of the alloy channels weren't compared, SiGe among them. The channel's gap, which the barrier for electrons subtracts, is unchecked, as are the density, the permittivity and the bonds.", "properties": {}}, "caveats": ["The potential feels no long-range field, and it sets where the ions near the interface end up, and so the interface's dipole. Melting eight pairs again in r²SCAN moved their mean barriers by up to 0.7 eV, and the standard errors leave that out.", "A stack has a gap if r²SCAN gives it over 0.3 eV at its one k-point. The others are averaged in, and the mean is unsound if they are the majority.", "By our own rule, a cell is partly crystallised if its cations' strongest Bragg peak is over half a perfect crystal's. Glassy ones have 0.15 to 0.4 of it, and some lie between.", "The hybrid's gaps of these glasses can miss those of real films by about 2 eV either way. Silica's is 9.9 eV against a measured 8.9 (Afanas'ev and Stesmans, 2000)."], "this_stack": {"electron_barrier_ev": 1.171, "hole_barrier_ev": 3.183, "r2scan_gap_at_one_k_point_ev": 1.899}, "mean_of_all_stacks": {"electron_barrier_ev": 1.292, "hole_barrier_ev": 3.066, "percent_with_a_gap": 100.0}, "partly_crystallised": false, "strongest_bragg_peak_of_the_cations": 0.162, "mean_atom_of_the_channel_faces": {"bonds_to_insulator_anions": 2.0, "bonds_to_insulator_cations": 0.312, "bonds_along_the_face": 0.0, "share_with_under_four_bonds": 0.125}, "largest_force_left_ev_angstrom": 0.06, "quench_ps": 13.8, "structure_from_learned_potential": {"lattice_angstrom": [[11.347, 0.0, 0.0], [0.0, 11.347, 0.0], [0.0, 0.0, 31.396]], "sites_fractional": [["Al", 0.9786, 0.9717, 0.4566], ["Ga", 0.279, 0.2727, 0.453], ["Al", 0.013, 0.4804, 0.4573], ["Ga", 0.2642, 0.7793, 0.4534], ["Al", 0.4875, 0.9868, 0.4524], ["Ga", 0.7864, 0.2858, 0.4489], ["Al", 0.4778, 0.5122, 0.4702], ["Ga", 0.7869, 0.7856, 0.4411], ["As", 0.1391, 0.3803, 0.4065], ["As", 0.3868, 0.1325, 0.407], ["As", 0.1244, 0.8835, 0.4081], ["As", 0.3788, 0.63, 0.4114], ["As", 0.6251, 0.3919, 0.4123], ["As", 0.8825, 0.1235, 0.4092], ["As", 0.6243, 0.8763, 0.4053], ["As", 0.8894, 0.6207, 0.4097], ["Al", 0.0066, 0.2514, 0.363], ["Ga", 0.254, 0.0094, 0.3629], ["Al", 0.0047, 0.7518, 0.3622], ["Ga", 0.2569, 0.5084, 0.3622], ["Al", 0.5115, 0.2599, 0.3635], ["Ga", 0.753, 0.0068, 0.3616], ["Al", 0.5, 0.7468, 0.3619], ["Ga", 0.7509, 0.5016, 0.3634], ["As", 0.1246, 0.125, 0.3163], ["As", 0.3754, 0.375, 0.3163], ["As", 0.1246, 0.625, 0.3163], ["As", 0.3754, 0.875, 0.3163], ["As", 0.6246, 0.125, 0.3163], ["As", 0.8754, 0.375, 0.3163], ["As", 0.6246, 0.625, 0.3163], ["As", 0.8754, 0.875, 0.3163], ["Al", 0.0, 0.0, 0.2711], ["Ga", 0.25, 0.25, 0.2711], ["Al", 0.0, 0.5, 0.2711], ["Ga", 0.25, 0.75, 0.2711], ["Al", 0.5, 0.0, 0.2711], ["Ga", 0.75, 0.25, 0.2711], ["Al", 0.5, 0.5, 0.2711], ["Ga", 0.75, 0.75, 0.2711], ["As", 0.1246, 0.375, 0.2259], ["As", 0.3754, 0.125, 0.2259], ["As", 0.1246, 0.875, 0.2259], ["As", 0.3754, 0.625, 0.2259], ["As", 0.6246, 0.375, 0.2259], ["As", 0.8754, 0.125, 0.2259], ["As", 0.6246, 0.875, 0.2259], ["As", 0.8754, 0.625, 0.2259], ["Al", 0.0, 0.25, 0.1807], ["Ga", 0.25, 0.0, 0.1807], ["Al", 0.0, 0.75, 0.1807], ["Ga", 0.25, 0.5, 0.1807], ["Al", 0.5, 0.25, 0.1807], ["Ga", 0.75, 0.0, 0.1807], ["Al", 0.5, 0.75, 0.1807], ["Ga", 0.75, 0.5, 0.1807], ["As", 0.1246, 0.125, 0.1355], ["As", 0.3754, 0.375, 0.1355], ["As", 0.1246, 0.625, 0.1355], ["As", 0.3754, 0.875, 0.1355], ["As", 0.6246, 0.125, 0.1355], ["As", 0.8754, 0.375, 0.1355], ["As", 0.6246, 0.625, 0.1355], ["As", 0.8754, 0.875, 0.1355], ["Al", 0.0124, 0.9931, 0.0897], ["Ga", 0.2548, 0.2423, 0.0914], ["Al", 0.0019, 0.4993, 0.0899], ["Ga", 0.2509, 0.7474, 0.0899], ["Al", 0.5007, 0.9994, 0.0914], ["Ga", 0.748, 0.2553, 0.0876], ["Al", 0.5142, 0.4926, 0.0865], ["Ga", 0.7574, 0.7366, 0.0913], ["As", 0.1329, 0.3716, 0.0466], ["As", 0.3807, 0.1258, 0.0435], ["As", 0.1326, 0.8681, 0.0402], ["As", 0.3858, 0.6287, 0.0462], ["As", 0.6346, 0.3655, 0.0318], ["As", 0.8912, 0.13, 0.0478], ["As", 0.6186, 0.857, 0.0532], ["As", 0.8769, 0.6113, 0.0423], ["Al", 0.0051, 0.2592, 0.9998], ["Ga", 0.2873, 0.9747, 0.9982], ["Al", 0.9796, 0.7563, 0.9981], ["Ga", 0.3011, 0.4594, 0.0114], ["Al", 0.4729, 0.2541, 0.9879], ["Ga", 0.7607, 0.9845, 0.0213], ["Al", 0.4987, 0.7505, 0.9929], ["Ga", 0.795, 0.4735, 0.9834], ["O", 0.9977, 0.0362, 0.5091], ["O", 0.8044, 0.4108, 0.7472], ["O", 0.3323, 0.0323, 0.8521], ["O", 0.6829, 0.0007, 0.9671], ["Y", 0.9382, 0.3757, 0.695], ["Al", 0.328, 0.7773, 0.6344], ["O", 0.0243, 0.9803, 0.7948], ["N", 0.5359, 0.92, 0.8878], ["O", 0.975, 0.1775, 0.6875], ["O", 0.3891, 0.9112, 0.7309], ["O", 0.5748, 0.0487, 0.49], ["O", 0.393, 0.3772, 0.4814], ["Y", 0.0661, 0.8519, 0.6271], ["Y", 0.6925, 0.9682, 0.7663], ["N", 0.3911, 0.3861, 0.9704], ["Y", 0.0044, 0.6209, 0.8941], ["Al", 0.1087, 0.1365, 0.5298], ["O", 0.4576, 0.6416, 0.9506], ["O", 0.9056, 0.861, 0.5753], ["O", 0.133, 0.3148, 0.7215], ["O", 0.2043, 0.7609, 0.5094], ["Y", 0.9561, 0.6892, 0.5312], ["Al", 0.4216, 0.5151, 0.7151], ["O", 0.1094, 0.0623, 0.874], ["Al", 0.9053, 0.0352, 0.686], ["Y", 0.2398, 0.5755, 0.5419], ["O", 0.4779, 0.7911, 0.6544], ["O", 0.9097, 0.3515, 0.9691], ["O", 0.0101, 0.5174, 0.6645], ["Al", 0.8326, 0.7179, 0.8076], ["O", 0.8397, 0.637, 0.8559], ["O", 0.5656, 0.4653, 0.902], ["O", 0.4138, 0.6123, 0.5091], ["O", 0.4691, 0.017, 0.5837], ["O", 0.3955, 0.4239, 0.5695], ["Al", 0.1279, 0.1707, 0.7006], ["Al", 0.5966, 0.9323, 0.5672], ["N", 0.0563, 0.3939, 0.8847], ["O", 0.1712, 0.6238, 0.8357], ["O", 0.7924, 0.5391, 0.9297], ["O", 0.2676, 0.2414, 0.8918], ["O", 0.9504, 0.0265, 0.6251], ["Al", 0.4789, 0.3629, 0.5296], ["Al", 0.5832, 0.572, 0.7929], ["Al", 0.7997, 0.9657, 0.6085], ["O", 0.2385, 0.0121, 0.9428], ["O", 0.7131, 0.669, 0.6698], ["Al", 0.5363, 0.9849, 0.9471], ["O", 0.8109, 0.0867, 0.822], ["O", 0.8829, 0.2891, 0.6254], ["O", 0.1594, 0.057, 0.7368], ["Y", 0.4503, 0.1661, 0.8793], ["O", 0.0482, 0.8174, 0.8795], ["Y", 0.3276, 0.8966, 0.5395], ["O", 0.6389, 0.2356, 0.8695], ["O", 0.1465, 0.5526, 0.7478], ["O", 0.1512, 0.1504, 0.6443], ["N", 0.7364, 0.0252, 0.5561], ["O", 0.5764, 0.2801, 0.7579], ["Al", 0.4843, 0.6847, 0.5522], ["Al", 0.2617, 0.0839, 0.6119], ["O", 0.8617, 0.8602, 0.9903], ["O", 0.2104, 0.0516, 0.5601], ["Al", 0.5008, 0.7481, 0.9093], ["O", 0.5385, 0.2272, 0.5448], ["Y", 0.9399, 0.9696, 0.8662], ["O", 0.356, 0.217, 0.615], ["O", 0.7571, 0.8524, 0.8195], ["O", 0.7285, 0.6487, 0.7744], ["Al", 0.3344, 0.7915, 0.7604], ["Al", 0.7068, 0.5663, 0.8824], ["O", 0.7964, 0.8775, 0.9015], ["Al", 0.6673, 0.664, 0.7212], ["O", 0.0336, 0.6795, 0.9558], ["N", 0.1937, 0.7043, 0.6583], ["Y", 0.1887, 0.1237, 0.8076], ["O", 0.3196, 0.4967, 0.887], ["O", 0.3535, 0.6587, 0.7288], ["O", 0.6194, 0.6998, 0.8759], ["O", 0.8292, 0.551, 0.5399], ["O", 0.6156, 0.812, 0.7308], ["O", 0.3672, 0.9044, 0.4712], ["Al", 0.3328, 0.3947, 0.6189], ["O", 0.448, 0.3204, 0.8346], ["Al", 0.4455, 0.0518, 0.7506], ["Al", 0.1747, 0.1365, 0.9179], ["Al", 0.2177, 0.3818, 0.8724], ["O", 0.186, 0.356, 0.8137], ["O", 0.762, 0.2386, 0.5059], ["Al", 0.2024, 0.4066, 0.7585], ["N", 0.6736, 0.4821, 0.8289], ["O", 0.3447, 0.8309, 0.8131], ["O", 0.0744, 0.2081, 0.9523], ["Al", 0.3266, 0.6241, 0.8492], ["Al", 0.6581, 0.3819, 0.7295], ["O", 0.3469, 0.7216, 0.5815], ["O", 0.4452, 0.6062, 0.814], ["N", 0.56, 0.0451, 0.7096], ["N", 0.5997, 0.6301, 0.5846], ["Al", 0.5164, 0.888, 0.697], ["O", 0.1858, 0.2182, 0.4945], ["Al", 0.1135, 0.579, 0.6308], ["O", 0.8865, 0.1762, 0.8979], ["O", 0.9705, 0.7308, 0.7851], ["O", 0.0697, 0.6738, 0.5872], ["O", 0.4283, 0.893, 0.9767], ["Al", 0.8691, 0.9538, 0.53], ["O", 0.7647, 0.0369, 0.6608], ["O", 0.3856, 0.4533, 0.6663], ["Al", 0.4427, 0.93, 0.8371], ["O", 0.0708, 0.5427, 0.5041], ["O", 0.8474, 0.0546, 0.7392], ["Y", 0.2198, 0.8822, 0.8858], ["Al", 0.9983, 0.1779, 0.6212], ["Al", 0.68, 0.523, 0.5555], ["O", 0.8539, 0.3318, 0.8345], ["O", 0.5172, 0.8307, 0.5377], ["Al", 0.0693, 0.6157, 0.7927], ["Al", 0.2003, 0.6666, 0.7134], ["Al", 0.9699, 0.2947, 0.9189], ["O", 0.2594, 0.9235, 0.6254], ["O", 0.1788, 0.7939, 0.7477], ["Al", 0.0139, 0.3537, 0.8282], ["N", 0.8793, 0.8555, 0.4829], ["O", 0.3547, 0.7398, 0.8873], ["Al", 0.438, 0.2994, 0.7788], ["Al", 0.6507, 0.1354, 0.6768], ["O", 0.5248, 0.0067, 0.7984], ["O", 0.018, 0.2175, 0.7968], ["O", 0.9097, 0.3768, 0.4732], ["O", 0.7068, 0.2943, 0.6838], ["Al", 0.8151, 0.4532, 0.8015], ["O", 0.7127, 0.3887, 0.5821], ["N", 0.5752, 0.5274, 0.7336], ["Al", 0.6269, 0.7236, 0.6291], ["O", 0.3559, 0.4128, 0.7532], ["O", 0.0244, 0.2184, 0.567], ["O", 0.3572, 0.1664, 0.7705], ["Al", 0.4904, 0.1669, 0.5932], ["O", 0.6725, 0.8677, 0.6123], ["Al", 0.5821, 0.3769, 0.8556], ["Al", 0.7863, 0.2081, 0.8572], ["Al", 0.7269, 0.3033, 0.6263], ["Y", 0.8845, 0.3545, 0.5434], ["Al", 0.925, 0.102, 0.7837], ["Al", 0.4333, 0.4958, 0.9296], ["Al", 0.7488, 0.8622, 0.9528], ["Al", 0.6574, 0.1378, 0.5219], ["O", 0.0006, 0.9096, 0.6956], ["O", 0.5882, 0.4663, 0.5116], ["O", 0.614, 0.1904, 0.6252], ["O", 0.6158, 0.7835, 0.9546], ["O", 0.4892, 0.1383, 0.9481], ["O", 0.1998, 0.4718, 0.6052], ["Al", 0.6781, 0.8442, 0.868], ["O", 0.974, 0.4904, 0.8015], ["Al", 0.08, 0.9165, 0.7448]]}, "structure_after_r2scan": {"lattice_angstrom": [[11.347, 0.0, 0.0], [0.0, 11.347, 0.0], [0.0, 0.0, 31.396]], "sites_fractional": [["Al", 0.9648, 0.9725, 0.4565], ["Ga", 0.2644, 0.273, 0.4531], ["Al", 0.998, 0.4817, 0.4568], ["Ga", 0.2533, 0.7809, 0.4525], ["Al", 0.4748, 0.9879, 0.4511], ["Ga", 0.7759, 0.2857, 0.449], ["Al", 0.4606, 0.5152, 0.4707], ["Ga", 0.7736, 0.7829, 0.4405], ["As", 0.1297, 0.3826, 0.4066], ["As", 0.3762, 0.1354, 0.4069], ["As", 0.1142, 0.8856, 0.4079], ["As", 0.3708, 0.6325, 0.411], ["As", 0.6177, 0.3924, 0.4122], ["As", 0.8745, 0.1254, 0.4092], ["As", 0.615, 0.8775, 0.4048], ["As", 0.8797, 0.6209, 0.4088], ["Al", 0.0031, 0.2498, 0.3631], ["Ga", 0.25, 0.0073, 0.363], ["Al", 0.0012, 0.7506, 0.3622], ["Ga", 0.2535, 0.5058, 0.3622], ["Al", 0.5075, 0.2578, 0.3637], ["Ga", 0.7502, 0.0047, 0.3616], ["Al", 0.4968, 0.7449, 0.3615], ["Ga", 0.7461, 0.4984, 0.363], ["As", 0.1246, 0.125, 0.3163], ["As", 0.3754, 0.375, 0.3163], ["As", 0.1246, 0.625, 0.3163], ["As", 0.3754, 0.875, 0.3163], ["As", 0.6246, 0.125, 0.3163], ["As", 0.8754, 0.375, 0.3163], ["As", 0.6246, 0.625, 0.3163], ["As", 0.8754, 0.875, 0.3163], ["Al", 0.0, 0.0, 0.2711], ["Ga", 0.25, 0.25, 0.2711], ["Al", 0.0, 0.5, 0.2711], ["Ga", 0.25, 0.75, 0.2711], ["Al", 0.5, 0.0, 0.2711], ["Ga", 0.75, 0.25, 0.2711], ["Al", 0.5, 0.5, 0.2711], ["Ga", 0.75, 0.75, 0.2711], ["As", 0.1246, 0.375, 0.2259], ["As", 0.3754, 0.125, 0.2259], ["As", 0.1246, 0.875, 0.2259], ["As", 0.3754, 0.625, 0.2259], ["As", 0.6246, 0.375, 0.2259], ["As", 0.8754, 0.125, 0.2259], ["As", 0.6246, 0.875, 0.2259], ["As", 0.8754, 0.625, 0.2259], ["Al", 0.0, 0.25, 0.1807], ["Ga", 0.25, 0.0, 0.1807], ["Al", 0.0, 0.75, 0.1807], ["Ga", 0.25, 0.5, 0.1807], ["Al", 0.5, 0.25, 0.1807], ["Ga", 0.75, 0.0, 0.1807], ["Al", 0.5, 0.75, 0.1807], ["Ga", 0.75, 0.5, 0.1807], ["As", 0.1246, 0.125, 0.1355], ["As", 0.3754, 0.375, 0.1355], ["As", 0.1246, 0.625, 0.1355], ["As", 0.3754, 0.875, 0.1355], ["As", 0.6246, 0.125, 0.1355], ["As", 0.8754, 0.375, 0.1355], ["As", 0.6246, 0.625, 0.1355], ["As", 0.8754, 0.875, 0.1355], ["Al", 0.0075, 0.9959, 0.0899], ["Ga", 0.2532, 0.2439, 0.0912], ["Al", 0.9989, 0.502, 0.0892], ["Ga", 0.2484, 0.7485, 0.0908], ["Al", 0.4999, 0.0004, 0.0911], ["Ga", 0.7441, 0.2569, 0.0872], ["Al", 0.5119, 0.4921, 0.0864], ["Ga", 0.7563, 0.7385, 0.0903], ["As", 0.1255, 0.3698, 0.0465], ["As", 0.3798, 0.1279, 0.0426], ["As", 0.127, 0.8687, 0.0416], ["As", 0.3791, 0.6258, 0.0466], ["As", 0.6247, 0.3644, 0.0301], ["As", 0.8833, 0.129, 0.0467], ["As", 0.612, 0.8548, 0.0522], ["As", 0.877, 0.6154, 0.0387], ["Al", 0.9934, 0.262, 0.9997], ["Ga", 0.2786, 0.9774, 0.0008], ["Al", 0.9781, 0.7675, 0.9951], ["Ga", 0.2906, 0.459, 0.0106], ["Al", 0.456, 0.2524, 0.9825], ["Ga", 0.7501, 0.9863, 0.0192], ["Al", 0.4823, 0.7467, 0.9925], ["Ga", 0.7815, 0.4757, 0.9831], ["O", 0.9783, 0.0394, 0.5085], ["O", 0.7785, 0.4094, 0.7476], ["O", 0.2907, 0.9979, 0.854], ["O", 0.6625, 0.9939, 0.9662], ["Y", 0.9145, 0.3776, 0.6957], ["Al", 0.3022, 0.7809, 0.634], ["O", 0.9934, 0.9758, 0.7945], ["N", 0.5157, 0.9145, 0.8887], ["O", 0.9467, 0.1768, 0.688], ["O", 0.3581, 0.9124, 0.7299], ["O", 0.5614, 0.0511, 0.4883], ["O", 0.3787, 0.3779, 0.4802], ["Y", 0.0389, 0.8518, 0.627], ["Y", 0.6596, 0.9705, 0.7699], ["N", 0.3726, 0.3843, 0.9678], ["Y", 0.9768, 0.6176, 0.8934], ["Al", 0.088, 0.1397, 0.53], ["O", 0.4262, 0.6438, 0.9488], ["O", 0.885, 0.8626, 0.5742], ["O", 0.1026, 0.3137, 0.7217], ["O", 0.1891, 0.7651, 0.5077], ["Y", 0.9325, 0.6906, 0.5304], ["Al", 0.3947, 0.5094, 0.714], ["O", 0.0768, 0.0433, 0.8805], ["Al", 0.8745, 0.0362, 0.6869], ["Y", 0.2171, 0.583, 0.5415], ["O", 0.4526, 0.7977, 0.6542], ["O", 0.897, 0.3558, 0.9701], ["O", 0.9856, 0.5166, 0.6625], ["Al", 0.8065, 0.7153, 0.8061], ["O", 0.8159, 0.6301, 0.8531], ["O", 0.5465, 0.4654, 0.9023], ["O", 0.3929, 0.6141, 0.509], ["O", 0.4492, 0.0176, 0.5815], ["O", 0.3744, 0.4213, 0.5691], ["Al", 0.0991, 0.1685, 0.702], ["Al", 0.5766, 0.9332, 0.5656], ["N", 0.0365, 0.3933, 0.8846], ["O", 0.1465, 0.6228, 0.8336], ["O", 0.7813, 0.5415, 0.928], ["O", 0.2393, 0.2262, 0.885], ["O", 0.9226, 0.0275, 0.6253], ["Al", 0.4603, 0.3644, 0.5294], ["Al", 0.5605, 0.5638, 0.7927], ["Al", 0.7749, 0.9696, 0.6083], ["O", 0.2149, 0.0125, 0.9476], ["O", 0.6864, 0.6757, 0.6707], ["Al", 0.5164, 0.9856, 0.9455], ["O", 0.7831, 0.0853, 0.8231], ["O", 0.8563, 0.288, 0.625], ["O", 0.1311, 0.0544, 0.7379], ["Y", 0.4269, 0.1425, 0.8708], ["O", 0.0126, 0.8044, 0.8719], ["Y", 0.3083, 0.9015, 0.5381], ["O", 0.6125, 0.23, 0.8683], ["O", 0.1177, 0.5492, 0.7463], ["O", 0.1239, 0.1507, 0.6452], ["N", 0.7162, 0.0268, 0.5553], ["O", 0.5473, 0.2813, 0.7586], ["Al", 0.4622, 0.6883, 0.5521], ["Al", 0.2332, 0.0846, 0.6126], ["O", 0.8512, 0.8613, 0.9876], ["O", 0.1867, 0.0521, 0.5603], ["Al", 0.4806, 0.7482, 0.9101], ["O", 0.5182, 0.2274, 0.5442], ["Y", 0.9102, 0.9599, 0.8644], ["O", 0.3295, 0.215, 0.6136], ["O", 0.7344, 0.8506, 0.8198], ["O", 0.6966, 0.6497, 0.7745], ["Al", 0.3074, 0.7853, 0.755], ["Al", 0.683, 0.5621, 0.8816], ["O", 0.7735, 0.8677, 0.9018], ["Al", 0.6367, 0.6665, 0.7216], ["O", 0.0493, 0.7223, 0.9487], ["N", 0.1675, 0.7042, 0.6563], ["Y", 0.1595, 0.1089, 0.8125], ["O", 0.295, 0.5005, 0.8859], ["O", 0.324, 0.6522, 0.7251], ["O", 0.5952, 0.696, 0.875], ["O", 0.8067, 0.5515, 0.5399], ["O", 0.5853, 0.8147, 0.7318], ["O", 0.353, 0.9078, 0.4696], ["Al", 0.3064, 0.3926, 0.6173], ["O", 0.4214, 0.3148, 0.8357], ["Al", 0.4142, 0.046, 0.7546], ["Al", 0.1527, 0.1302, 0.9185], ["Al", 0.1984, 0.3802, 0.8709], ["O", 0.1605, 0.3569, 0.8131], ["O", 0.7443, 0.2408, 0.5056], ["Al", 0.1746, 0.4044, 0.7586], ["N", 0.651, 0.4746, 0.8287], ["O", 0.3366, 0.7877, 0.8076], ["O", 0.058, 0.2113, 0.9518], ["Al", 0.3039, 0.6356, 0.8433], ["Al", 0.6318, 0.3809, 0.7303], ["O", 0.3254, 0.7281, 0.5809], ["O", 0.424, 0.5793, 0.8153], ["N", 0.5306, 0.0483, 0.7129], ["N", 0.576, 0.633, 0.585], ["Al", 0.4894, 0.8926, 0.6977], ["O", 0.169, 0.2157, 0.4937], ["Al", 0.0886, 0.5789, 0.6288], ["O", 0.861, 0.1803, 0.9], ["O", 0.9409, 0.724, 0.7807], ["O", 0.0472, 0.6745, 0.5851], ["O", 0.4138, 0.89, 0.976], ["Al", 0.8497, 0.9562, 0.5293], ["O", 0.7351, 0.0393, 0.6608], ["O", 0.358, 0.4489, 0.6651], ["Al", 0.3998, 0.8926, 0.8423], ["O", 0.0528, 0.5489, 0.5029], ["O", 0.8154, 0.0558, 0.7402], ["Y", 0.1694, 0.8613, 0.9019], ["Al", 0.9726, 0.1783, 0.6218], ["Al", 0.6579, 0.5252, 0.5567], ["O", 0.8324, 0.3276, 0.8349], ["O", 0.4982, 0.8318, 0.5357], ["Al", 0.0426, 0.6133, 0.7916], ["Al", 0.1689, 0.6617, 0.7111], ["Al", 0.9503, 0.2954, 0.9194], ["O", 0.2331, 0.9262, 0.6263], ["O", 0.1512, 0.7917, 0.7449], ["Al", 0.9926, 0.3506, 0.8287], ["N", 0.8641, 0.8576, 0.4818], ["O", 0.3371, 0.7567, 0.883], ["Al", 0.4085, 0.2984, 0.7799], ["Al", 0.6212, 0.1368, 0.6785], ["O", 0.4847, 0.9918, 0.8034], ["O", 0.995, 0.2097, 0.7998], ["O", 0.8976, 0.3767, 0.4736], ["O", 0.6795, 0.2952, 0.6843], ["Al", 0.7928, 0.4477, 0.8023], ["O", 0.6883, 0.3903, 0.583], ["N", 0.5487, 0.5257, 0.7324], ["Al", 0.6016, 0.7277, 0.6294], ["O", 0.3274, 0.4059, 0.7512], ["O", 0.0025, 0.2197, 0.5675], ["O", 0.3299, 0.1612, 0.7765], ["Al", 0.4656, 0.1672, 0.5922], ["O", 0.6509, 0.8687, 0.6109], ["Al", 0.5551, 0.3729, 0.8564], ["Al", 0.7623, 0.207, 0.8589], ["Al", 0.7002, 0.3024, 0.6269], ["Y", 0.8617, 0.3559, 0.5445], ["Al", 0.8967, 0.1, 0.7845], ["Al", 0.4092, 0.4969, 0.9271], ["Al", 0.7287, 0.854, 0.9536], ["Al", 0.6387, 0.1404, 0.5214], ["O", 0.9701, 0.9107, 0.6955], ["O", 0.5691, 0.4692, 0.5118], ["O", 0.5853, 0.1913, 0.6262], ["O", 0.6013, 0.7669, 0.9554], ["O", 0.4661, 0.1362, 0.9425], ["O", 0.1756, 0.4726, 0.6029], ["Al", 0.6548, 0.8401, 0.8682], ["O", 0.9509, 0.485, 0.8007], ["Al", 0.051, 0.9138, 0.7444]]}, "definitions": "The barrier for holes is the channel's valence edge less the insulator's, and that for electrons is the insulator's conduction edge less the channel's. By our own rule, the glass's valence edge passes over one filled level for every 20 anions, which in oxides usually puts it 0.2 to 0.7 eV under the highest, and with nitrogen can put it further. Its conduction edge passes over up to as many empty levels that are spread over fewer than ten atoms.", "run_times": ["r²SCAN and HSE06 on the channel's crystal in our DFT code (8 atoms): 41 s on 16 vCPUs (AMD EPYC).", "melt, quench and vibrations of the glass with PET-MAD, 6 runs (119 atoms): 2,649 to 3,465 s each on 4 vCPUs (AMD EPYC).", "r²SCAN relaxation of the glass in our DFT code, 6 runs (119 atoms): 105 to 296 s each on 16 vCPUs (AMD EPYC, Intel Xeon).", "levels of the glass in our DFT code, once with HSE06 and twice with dielectric-dependent PBE0, 6 runs (119 atoms): 175 to 276 s each on 16 vCPUs (AMD EPYC, Intel Xeon).", "melt and quench of the insulator on the channel with PET-MAD, 10 runs (245 atoms): 1,083 to 1,680 s each on 16 vCPUs (AMD EPYC).", "r²SCAN relaxation of the stack in our DFT code, 10 runs (245 atoms): 152 to 309 s each on 16 vCPUs (AMD EPYC, Intel Xeon)."]}